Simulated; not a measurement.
{"formula": "Cs3Rb(O2)4", "space_group": "I-42m", "property": "orbital make-up of the electronic states", "method": {"name": "r²SCAN+rVV10, with Löwdin's projections of the states", "program": "our DFT code", "known_error": "In our tests on 61 crystals, our DFT code and VASP agreed within 0.05 eV on a centre and 1 point on a share nine times in ten, but another choice of orbitals often changes a share by 10 to 60% of itself, and typically moves a centre by 0.1 eV, or by 0.3 for an early metal's d and 0.7 for a metal's p."}, "notes": ["Our DFT code projects the states on free atoms' orbitals, made orthogonal by Löwdin's method, and our own script averages over energy, so counts and shares are approximate.", "A shell's centre is the mean energy of the middle 80% of its filled states, over all its element's atoms, and its marks are the means around their 10% and 90% points. Its count includes its share of the bonds, so a formally empty shell has one too.", "What a shell has below the lowest energy that is counted, as in the 2s bands of N, O and F, is left out, so its count can be short.", "Energies are from the valence-band top, and states are counted down to −12 eV, or −17 for Cs 5p and Rb 4p. A shell may have gaps between its marks, so its centre is a mean and needn't be a level. Weight in a distant band can pull a mark far out, and the centre too.", "The shares of the highest filled and the lowest empty state are means over any states that are degenerate with them. Those within 0.3 eV can differ, since a flatter band nearby can outweigh that state.", "The rest of the states lies in shells that aren't named, such as most elements' outer s, or in no orbital, as between the atoms. Most metals' empty p shells aren't projected on, so their neighbours' counts and shares take in part of that weight.", "The empty d shell of Cs isn't projected on, so the other atoms' shares take in part of that weight.", "These states are calculated without spin–orbit coupling, which would split Cs 5p and Rb 4p.", "The remaining notes are on the crystal's structure and ground state.", "Where the moments lie on non-metals, the gap in r²SCAN+rVV10 can be far narrower than a hybrid functional's.", "r²SCAN+rVV10 can choose the wrong magnetic order, or give one to a crystal that really has none."], "caution": "The crystal's structure or ground state is in some doubt; see the notes after the results.", "structure": {"cell": {"a": 8.066, "c": 8.543}, "sites": [["Cs", "2a", 0, 0, 0], ["Cs", "4d", 0, 0.5, 0.25], ["Rb", "2b", 0, 0, 0.5], ["O", "8i", 0.1741, 0.1741, 0.2631], ["O", "8i", 0.2431, 0.2431, 0.3891]], "relaxed_in": "r²SCAN+rVV10", "starting_structure": "a calculated one from the Alexandria database"}, "values": {"filled_shells": {"Cs 5p": {"electrons_per_atom": 5.9, "centre_eV": -8.1, "lower_mark_eV": -8.6, "upper_mark_eV": -6.4}, "Rb 4p": {"electrons_per_atom": 6.0, "centre_eV": -11.11, "lower_mark_eV": -11.2, "upper_mark_eV": -10.8}, "O 2p": {"electrons_per_atom": 4.3, "centre_eV": -4.31, "lower_mark_eV": -7.3, "upper_mark_eV": -0.3}}, "shares_within_0.3_eV_of_the_valence_band_top_percent": {"O 2p": 96, "the rest": 4}, "shares_within_0.3_eV_of_the_conduction_band_bottom_percent": {"O 2p": 95, "the rest": 5}, "shares_of_the_highest_filled_state_percent": {"O 2p": 98, "the rest": 2}, "shares_of_the_lowest_empty_state_percent": {"O 2p": 93, "the rest": 7}}, "ground_state": {"method": "r²SCAN+rVV10", "program": "our DFT code", "energy_above_hull_meV_per_atom": 58, "magnetic_order": "antiferromagnetic", "kind_of_order_is_decided_in_this_method": false}, "notes_on_the_results": {"notes": ["The highest energy at which Cs 5p holds most of the states is −7.77 eV, and the next band begins 0.80 eV above that. The highest energy at which Rb 4p holds most of the states is −11.07 eV, and the next band begins 2.30 eV above that.", "The remaining notes are on the crystal's structure and ground state.", "The magnetic order is undecided, since the lowest states are too close to rank with confidence.", "The gap depends on the order: in r²SCAN+rVV10 and on the same k-points, another state, with a net moment of 2.0 μB per formula unit, has a gap that is 0.15 eV narrower."]}, "run_times": {"this_property": ["Our DFT code, r²SCAN+rVV10 single point with density of states (24 atoms, 4×4×4 k-mesh, 7×7×7 k-mesh for the density of states, spin-polarised): 98 s on 16 vCPUs (Intel Xeon)."]}}